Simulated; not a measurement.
{"formula": "Co(BF4)F", "space_group": "C2/c", "property": "dielectric response", "method": {"name": "r²SCAN+U (U = 2.3 eV on Co) finite displacements for the vibrations and the Born charges, by forces and Berry phases, and HSE06 perturbation theory for the electronic permittivity, at 0 K, in its magnetic order", "program": "dft", "known_error": "In our tests of this method on magnetic insulators in which HSE06 gave a value, most of them with a U, the electronic permittivity was typically 5% from the measured one (12 crystals, whose mean errors reached 10%), and the static one typically 7% (15, many measured at room temperature, whose mean errors reached 21%)."}, "notes": ["Perturbation theory here doesn't take r²SCAN with spin, so the electronic permittivity is HSE06's, on the same structure.", "The indices and the reflectance, at normal incidence, hold well below the gap and above the vibrations, and the polarisability is by Clausius and Mossotti's relation. A single permittivity is a mean over directions, and the single index and the reflectance follow from the mean electronic permittivity. The principal indices are listed lowest first, and the birefringence is their spread.", "Tensors have x along a and y in the plane of a and b, and a Born tensor is that of the atom at its site's listed position, with a row for each direction of the field. An element's sites are numbered in the structure's order.", "The listed frequencies are harmonic, at Γ and transverse, with each degenerate set given once. Stability away from Γ wasn't calculated.", "The remaining notes are on the crystal's structure and ground state.", "In our tests on five chlorides and bromides, the gap in r²SCAN with a U was up to 1.5 eV too narrow. We have tested no fluoride, whose gap may be several eV too narrow.", "r²SCAN+U can choose the wrong magnetic order, or give one to a crystal that really has none."], "values": {"static_permittivity": 3.93, "electronic_permittivity": 1.91, "ionic_permittivity": 2.02, "refractive_index": 1.38, "principal_refractive_indices": [1.367, 1.369, 1.409], "birefringence": 0.042, "reflectance_below_the_gap": 0.026, "electronic_polarisability_Å3_per_formula_unit": 4.96, "static_permittivity_tensor": [[3.94, 0, 0.63], [0, 3.67, 0], [0.63, 0, 4.17]], "electronic_permittivity_tensor": [[1.88, 0, -0.03], [0, 1.87, 0], [-0.03, 0, 1.97]], "born_charges_e": [{"site": "Co", "mean": 2.22, "tensor": [[2.1, -0.1, -0.28], [-0.2, 2.05, 0.04], [-0.14, -0.11, 2.5]]}, {"site": "B", "mean": 2.44, "tensor": [[2.36, 0, 0.41], [0, 2.51, 0], [-0.03, 0, 2.47]]}, {"site": "F1", "mean": -1.02, "tensor": [[-0.86, 0, 0.47], [0, -0.67, 0], [0.44, 0, -1.53]]}, {"site": "F2", "mean": -0.89, "tensor": [[-0.77, 0.25, 0.17], [0.3, -1.11, -0.38], [0.25, -0.38, -0.78]]}, {"site": "F3", "mean": -0.93, "tensor": [[-1.03, -0.38, -0.47], [-0.34, -0.83, -0.36], [-0.38, -0.35, -0.93]]}], "infrared_active_frequencies_cm-1": [82, 85, 128, 137, 167, 181, 201, 206, 231, 240, 348, 387, 418, 520, 523, 539, 556, 786, 1022, 1039, 1044], "permittivity_that_each_adds": [0.0, 0.0, 0.05, 0.17, 0.34, 0.0, 0.22, 0.05, 0.36, 0.22, 0.0, 0.05, 0.0, 0.0, 0.0, 0.01, 0.16, 0.0, 0.14, 0.1, 0.13], "other_optical_frequencies_cm-1": [32, 65, 109, 150, 170, 175, 180, 255, 343, 379, 497, 523, 524, 560, 789, 1018, 1022, 1093], "highest_polar_longitudinal_frequency_cm-1": 1150}, "structure": {"cell": {"a": 6.788, "b": 8.25, "c": 7.151, "beta": 116.93}, "sites": [["Co", "4a", 0, 0, 0], ["B", "4e", 0, 0.3279, 0.25], ["F", "4e", 0, 0.9159, 0.25], ["F", "8f", 0.0903, 0.2302, 0.1478], ["F", "8f", 0.1658, 0.4259, 0.3982]], "relaxed_in": "r²SCAN+U (U = 2.3 eV on Co)", "starting_structure": "a guess, made by putting other elements into another crystal's structure, and relaxing or resizing it with learned potentials"}, "ground_state": {"method": "r²SCAN+U", "program": "dft", "energy_above_hull_meV_per_atom": 0, "magnetic_order": "antiferromagnetic"}, "notes_on_the_results": {"notes": ["Of the 2.02 that the ions add to the mean permittivity, 0.36 comes from the vibration at 231 cm⁻¹ (kinetic energy 64% Co and 35% F), 0.34 from that at 167 cm⁻¹ (85% F and 15% Co) and 0.22 from that at 201 cm⁻¹ (56% F and 40% Co). The lowest vibration that adds 0.1 or more is at 137 cm⁻¹ (61% F and 38% Co), and adds 0.17. The polar vibrations' mean frequency, weighted by what each adds and taken over inverse squares, is 222 cm⁻¹. That leaves out those under 137 cm⁻¹, which together add only 0.05.", "The lowest optical vibration's kinetic energy is 98% F, and the highest one's 79% B and 21% F.", "The structure's symmetry forbids piezoelectricity.", "For comparison, the crystal was relaxed again and calculated wholly in PBEsol, with a U of 3.32 eV on Co. Its volume there is 0.5% larger. Its gap on the k-mesh is then 3.07 eV. That gives a mean electronic permittivity of 2.07 and a static one of 4.33, with the lowest vibration at 31 cm⁻¹. That relaxation, and any run in PBEsol with phonons or Berry phases, count in this record's times, but not in its values."]}, "run_times": {"this_property": ["r²SCAN+U finite-difference Γ-point phonons with their ground state (28 atoms, 32 k-points, spin-polarised): 85 min on 16 vCPUs (Intel Xeon).", "r²SCAN+U single point with Berry-phase polarisation, 22 runs (28 atoms, 48 k-points, spin-polarised): 9 to 91 s each on 16 vCPUs, summing to 21 min.", "HSE06 single point (28 atoms, 8 k-points, spin-polarised): 6.7 min on 16 vCPUs (Intel Xeon).", "HSE06 DFPT permittivity and Born charges with their ground state (28 atoms, 8 k-points, further k-points of its own for the field's response, spin-polarised): 99 s on 32 vCPUs (AMD EPYC).", "PBEsol+U single point, 2 runs (28 atoms, 32 k-points, spin-polarised): 19 to 23 s each on 4 vCPUs (AMD EPYC).", "PBEsol+U single point (28 atoms, 120 k-points, spin-polarised): 19 s on 16 vCPUs (AMD EPYC).", "PBEsol+U search for the lowest filling of the orbitals (28 atoms, 8 k-points, spin-polarised, light settings): 1.9 min on 4 vCPUs (AMD EPYC).", "PBEsol+U relaxation (28 atoms, 32 k-points, spin-polarised, 7 steps): 44 s on 16 vCPUs (AMD EPYC).", "PBEsol+U single point with band energies, 2 runs (28 atoms, 120 k-points, spin-polarised): 26 s (bands at 39 k-points) and 31 s (bands at 75 k-points) on 16 vCPUs (AMD EPYC).", "PBEsol+U DFPT Γ-point phonons, permittivity and Born charges with their ground state (28 atoms, 32 k-points, spin-polarised): 30 min on 16 vCPUs (AMD EPYC).", "Together these used 40 vCPU-hours."]}}